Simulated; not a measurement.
{"formula": "LuAlO3", "space_group": "I4/mcm", "property": "Seebeck coefficient against doping and temperature", "of": {"carriers": "electrons"}, "method": {"name": "Boltzmann equation at a constant relaxation time, on HSE06's bands with spin–orbit coupling, as our own script fitted them to its levels and r²SCAN's", "program": "The DFT code and BoltzTraP2 26.3.1", "known_error": "In our only tests with gaps over 1 eV in r²SCAN, on three oxides and TiCoSb, whose gaps reach 2.2 eV, it fell short of all 14 measured coefficients, typically by a third."}, "notes": ["BoltzTraP2 interpolated the bands from 162 k-points that symmetry leaves distinct, and misses further points near the edges by about 2 meV.", "Each mass is that of one parabolic band with as many electrons and the same conductivity or Seebeck coefficient.", "The values without an axis are for grains of all orientations side by side.", "While one sign of carrier conducts, the coefficient depends on how the relaxation time changes with energy, and not on its length. The second set of values has scattering in proportion to the density of states, which in doped crystals missed measurements by more, nearly always falling short, and sometimes had the wrong sign.", "The highest power factor is sought among the dopings of 10¹⁷ to 10²¹ per cm³ that give the coefficient the carriers' own sign, and leave the Fermi level within 0.5 eV of the gap.", "Doping only moves the Fermi level in the static crystal's bands, which is crude at 10²¹ per cm³. Phonon drag and polarons are left out, and whether the crystal can be so doped or so heated isn't calculated.", "The remaining notes are on the crystal's structure and ground state.", "The gap in r²SCAN is typically 20 to 30% too narrow, by our tests."], "caution": "The crystal's structure or ground state is in some doubt; see the notes after the results.", "values": {"net_doping_per_cm3": [1e+18, 1e+19, 1e+20, 1e+21], "seebeck_coefficient_microvolt_per_K": {"300 K": [-449, -255, -92, -21], "600 K": [-538, -341, -157, -42], "900 K": [-590, -392, -202, -63]}, "seebeck_coefficient_with_scattering_by_density_of_states_microvolt_per_K": {"300 K": [-402, -213, -66, -12], "600 K": [-493, -297, -121, -24], "900 K": [-544, -347, -162, -36]}, "seebeck_coefficient_by_axis_microvolt_per_K": {"a": {"300 K": [-448, -254, -91, -21], "600 K": [-536, -339, -156, -42], "900 K": [-588, -391, -201, -62]}, "c": {"300 K": [-454, -260, -95, -23], "600 K": [-544, -347, -162, -45], "900 K": [-597, -399, -209, -66]}}, "conductivity_over_relaxation_time_1e18_per_ohm_m_s": {"300 K": [0.042, 0.42, 4.1, 38], "600 K": [0.041, 0.41, 4.1, 38], "900 K": [0.041, 0.41, 4.0, 37]}, "conductivity_over_relaxation_time_by_axis_1e18_per_ohm_m_s": {"a": {"300 K": [0.05, 0.5, 4.9, 43], "600 K": [0.049, 0.49, 4.8, 43], "900 K": [0.048, 0.48, 4.7, 43]}, "c": {"300 K": [0.025, 0.25, 2.6, 27], "600 K": [0.026, 0.26, 2.6, 27], "900 K": [0.026, 0.26, 2.6, 27]}}, "fermi_level_above_the_conduction_band_bottom_eV": {"300 K": [-0.07, 0.0, 0.1, 0.5], "600 K": [-0.19, -0.07, 0.08, 0.49], "900 K": [-0.34, -0.16, 0.05, 0.48]}, "conductivity_mass_in_electron_masses": {"300 K": [0.68, 0.68, 0.69, 0.74], "600 K": [0.69, 0.69, 0.69, 0.75], "900 K": [0.69, 0.7, 0.7, 0.75]}, "seebeck_mass_in_electron_masses": {"300 K": [0.71, 0.71, 0.7, 0.71], "600 K": [0.71, 0.7, 0.7, 0.71], "900 K": [0.7, 0.7, 0.7, 0.71]}, "highest_power_factor_over_relaxation_time_1e10_W_per_m_K2_s": {"300 K": 3.7, "600 K": 10, "900 K": 18}, "doping_at_that_power_factor_per_cm3": {"300 K": 5e+19, "600 K": 1e+20, "900 K": 3e+20}, "seebeck_coefficient_at_that_power_factor_microvolt_per_K": {"300 K": -131, "600 K": -134, "900 K": -133}, "gap_of_these_bands_eV": 5.65}, "structure": {"cell": {"a": 5.162, "c": 7.357}, "sites": [["Lu", "4b", 0, 0.5, 0.25], ["Al", "4c", 0, 0, 0], ["O", "4a", 0, 0, 0.25], ["O", "8h", 0.1855, 0.6855, 0]], "relaxed_in": "r²SCAN", "starting_structure": "a guess, made by putting other elements into another crystal's structure, and relaxing or resizing it with learned potentials"}, "ground_state": {"method": "r²SCAN", "program": "dft", "energy_above_hull_meV_per_atom": 100, "magnetic_order": "none"}, "notes_on_the_results": {"notes": ["The bands are r²SCAN's, corrected by a fit to HSE06's own levels at 54 k-points. Near the edges the fit misses a point that is left out of it by about 8 meV, on average.", "The bands have a gap of 5.65 eV, against a gap of 4.51 eV in r²SCAN with spin–orbit coupling.", "Within 0.3 eV of their bottom, the conduction bands have minima at Γ (one valley).", "The remaining notes are on the crystal's structure and ground state.", "Another structure of this formula, one from the Materials Project in space group Pnma, lies 92 meV per atom below the crystal."]}, "run_times": {"this_property": ["r²SCAN+SOC single point with band energies, 2 runs (10 atoms, 5×5×5 k-mesh): 7 s (bands at 40 k-points) and 14 s (bands at 121 k-points) on 16 vCPUs (Intel Xeon).", "r²SCAN+SOC single point with band energies, 3 runs (10 atoms, 5×5×5 k-mesh): from 12 s (bands at 12 k-points) to 22 s (bands at 10 k-points) on 4 vCPUs (Intel Xeon), summing to 49 s.", "Gaussian-process model of a hybrid's correction to the bands, 4 runs: 1 s each on 4 vCPUs (AMD EPYC), summing to 4 s.", "HSE06+SOC single point with band energies, 3 runs (10 atoms, 75 k-points, light settings): from 46 s (bands at 12 k-points) to 1.8 min (bands at 18 k-points) on 16 vCPUs (Intel Xeon), summing to 3.7 min.", "BoltzTraP2, band interpolation and Boltzmann transport (10 atoms, 9 bands, 162 irreducible k-points): 7 s on 4 vCPUs (AMD EPYC).", "BoltzTraP2, band interpolation and search for valleys (10 atoms, 9 bands, 162 irreducible k-points): 3 s on 4 vCPUs (AMD EPYC).", "Together these used 68 vCPU-minutes."]}}